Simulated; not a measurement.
{"formula": "Ba5Fe4S11", "space_group": "Pmn2_1", "property": "orbital make-up of the electronic states", "method": {"name": "r²SCAN+rVV10, with Löwdin's projections of the states", "program": "our DFT code", "known_error": "In our tests on 61 crystals, our DFT code and VASP agreed within 0.05 eV on a centre and 1 point on a share nine times in ten, but another choice of orbitals often changes a share by 10 to 60% of itself, and typically moves a centre by 0.1 eV, or by 0.3 for an early metal's d and 0.7 for a metal's p."}, "notes": ["Our DFT code projects the states on free atoms' orbitals, made orthogonal by Löwdin's method, and our own script averages over energy, so counts and shares are approximate.", "A shell's centre is the mean energy of the middle 80% of its filled states, over all its element's atoms, and its marks are the means around their 10% and 90% points. Its count includes its share of the bonds, so a formally empty shell has one too.", "Energies are from the valence-band top, and states are counted down to −12 eV, or −17 for Ba 5p and S 3p. A shell may have gaps between its marks, so its centre is a mean and needn't be a level. Weight in a distant band can pull a mark far out, and the centre too.", "The shares of the highest filled and the lowest empty state are means over any states that are degenerate with them. Those within 0.3 eV can differ, since a flatter band nearby can outweigh that state.", "The rest of the states lies in shells that aren't named, such as most elements' outer s, or in no orbital, as between the atoms. Most metals' empty p shells aren't projected on, so their neighbours' counts and shares take in part of that weight.", "The empty d shell of Ba is projected on for the shares, and not for the counts.", "The d shell of Ba is wide enough to take in part of the neighbours' states, so its weight in the filled states can be too high.", "These states are calculated without spin–orbit coupling, which would split Ba 5p.", "The remaining notes are on the crystal's structure and ground state.", "Without a U, the gap in r²SCAN+rVV10 of a compound with moments on an open d shell can be several times too narrow.", "r²SCAN+rVV10 can choose the wrong magnetic order, or give one to a crystal that really has none."], "caution": "The crystal's structure or ground state is in some doubt; see the notes after the results.", "structure": {"cell": {"a": 16.023, "b": 7.24, "c": 8.852}, "sites": [["Ba", "2a", 0, 0.0283, 0], ["Ba", "4b", 0.1729, 0.5253, 0.241], ["Ba", "4b", 0.196, 0.9792, 0.6231], ["Fe", "2a", 0, 0.0448, 0.3853], ["Fe", "2a", 0, 0.385, 0.546], ["Fe", "4b", 0.117, 0.523, 0.8508], ["S", "2a", 0, 0.0892, 0.6383], ["S", "2a", 0, 0.3389, 0.2976], ["S", "2a", 0, 0.5817, 0.9752], ["S", "4b", 0.1174, 0.9345, 0.2904], ["S", "4b", 0.1184, 0.5402, 0.5957], ["S", "4b", 0.1726, 0.2555, 0.9292], ["S", "4b", 0.2023, 0.7473, 0.9232]], "relaxed_in": "r²SCAN+rVV10", "starting_structure": "a measured one from the Crystallography Open Database"}, "values": {"filled_shells": {"Ba 5p": {"electrons_per_atom": 6.0, "centre_eV": -12.31, "lower_mark_eV": -13.1, "upper_mark_eV": -11.3}, "Fe 3d": {"electrons_per_atom": 6.2, "centre_eV": -3.77, "lower_mark_eV": -5.0, "upper_mark_eV": -1.1}, "S 3p": {"electrons_per_atom": 5.1, "centre_eV": -2.2, "lower_mark_eV": -4.4, "upper_mark_eV": -0.6}}, "shares_within_0.3_eV_of_the_valence_band_top_percent": {"S 3p": 75, "Fe 3d": 18, "Ba 5d": 4, "the rest": 3}, "shares_within_0.3_eV_of_the_conduction_band_bottom_percent": {"Fe 3d": 75, "S 3p": 16, "Ba 5d": 4, "the rest": 4}, "shares_of_the_highest_filled_state_percent": {"S 3p": 80, "Fe 3d": 15, "Ba 5d": 3, "the rest": 3}, "shares_of_the_lowest_empty_state_percent": {"Fe 3d": 79, "S 3p": 13, "Ba 5d": 3, "the rest": 6}}, "ground_state": {"method": "r²SCAN+rVV10", "program": "our DFT code", "energy_above_hull_meV_per_atom": 0, "magnetic_order": "antiferromagnetic"}, "notes_on_the_results": {"notes": ["The highest energy at which Ba 5p holds most of the states is −11.82 eV, with no empty range between that and the next filled states.", "The remaining notes are on the crystal's structure and ground state.", "A non-collinear magnetic order, of which none was calculated, is likely to be lower.", "In its magnetic order, a distortion shifts atoms by up to 0.03 Å, which is averaged out in the structure that is given."]}, "run_times": {"this_property": ["Our DFT code, r²SCAN+rVV10 single point with density of states, 2 runs (80 atoms, 3×3×3 k-mesh, 140-point k-mesh for the density of states, spin-polarised): 37 min each on 16 vCPUs (AMD EPYC).", "Of these, the runs added for the analysis of the shells (methods run: r²SCAN+rVV10) used 9.9 vCPU-hours.", "Of these, the runs added for the analysis of the band edges (methods run: r²SCAN+rVV10) used 9.8 vCPU-hours.", "A calculation may also rest on runs that weren't added for it."]}}